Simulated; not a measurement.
{"formula": "Tl2ZnI4", "space_group": "P2_1", "property": "orbital make-up of the electronic states", "method": {"name": "r²SCAN+rVV10, with Löwdin's projections of the states", "program": "our DFT code", "known_error": "In our tests on 61 crystals, our DFT code and VASP agreed within 0.05 eV on a centre and 1 point on a share nine times in ten, but another choice of orbitals often changes a share by 10 to 60% of itself, and typically moves a centre by 0.1 eV, or by 0.3 for an early metal's d and 0.7 for a metal's p."}, "notes": ["Our DFT code projects the states on free atoms' orbitals, made orthogonal by Löwdin's method, and our own script averages over energy, so counts and shares are approximate.", "A shell's centre is the mean energy of the middle 80% of its filled states, over all its element's atoms, and its marks are the means around their 10% and 90% points. Its count includes its share of the bonds, so a formally empty shell has one too.", "In our tests against measurement (in arXiv:1505.05245 and arXiv:2007.11150), r²SCAN put the d states of Zn and Cd 1.6 to 3.2 eV too high.", "Energies are from the valence-band top, and states are counted down to −17 eV. A shell may have gaps between its marks, so its centre is a mean and needn't be a level. Weight in a distant band can pull a mark far out, and the centre too.", "The shares of the highest filled and the lowest empty state are means over any states that are degenerate with them. Those within 0.3 eV can differ, since a flatter band nearby can outweigh that state.", "The rest of the states lies in shells that aren't named, such as most elements' outer s, or in no orbital, as between the atoms. Most metals' empty p shells aren't projected on, so their neighbours' counts and shares take in part of that weight.", "These states are calculated without spin–orbit coupling, which would split I 5p and Tl 6p.", "The remaining notes are on the crystal's structure and ground state.", "Without spin–orbit coupling, the gap in r²SCAN+rVV10 of a halide of Tl or Pb is typically about 10% too narrow.", "With spin–orbit coupling a gap in r²SCAN+rVV10 is usually too narrow, so it needn't be nearer the real one than the gap without."], "structure": {"cell": {"a": 7.706, "b": 8.009, "c": 9.214, "beta": 107.61}, "sites": [["Tl", "2a", 0.2321, 0, 0.0566], ["Tl", "2a", 0.2506, 0.9899, 0.5647], ["Zn", "2a", 0.2159, 0.5452, 0.8005], ["I", "2a", 0.0243, 0.2712, 0.7487], ["I", "2a", 0.0345, 0.2799, 0.2679], ["I", "2a", 0.4044, 0.576, 0.0864], ["I", "2a", 0.4123, 0.5689, 0.615]], "relaxed_in": "r²SCAN+rVV10", "starting_structure": "a measured one from the Crystallography Open Database"}, "values": {"filled_shells": {"Tl 6s": {"electrons_per_atom": 2.0, "centre_eV": -3.9, "lower_mark_eV": -4.9, "upper_mark_eV": -0.5}, "Tl 6p": {"electrons_per_atom": 1.0, "centre_eV": null, "lower_mark_eV": null, "upper_mark_eV": -0.9}, "Zn 3d": {"electrons_per_atom": 10.0, "centre_eV": -6.23, "lower_mark_eV": -6.3, "upper_mark_eV": -6.1}, "I 5p": {"electrons_per_atom": 5.4, "centre_eV": -1.44, "lower_mark_eV": -3.6, "upper_mark_eV": -0.4}}, "shares_within_0.3_eV_of_the_valence_band_top_percent": {"I 5p": 79, "Tl 6s": 18, "Tl 6p": 1, "Zn 3d": 1, "the rest": 1}, "shares_within_0.3_eV_of_the_conduction_band_bottom_percent": {"Tl 6p": 55, "I 5p": 12, "the rest": 33}, "shares_of_the_highest_filled_state_percent": {"I 5p": 83, "Tl 6s": 15, "Zn 3d": 1, "the rest": 1}, "shares_of_the_lowest_empty_state_percent": {"Tl 6p": 59, "I 5p": 9, "the rest": 32}}, "ground_state": {"method": "r²SCAN+rVV10", "program": "our DFT code", "energy_above_hull_meV_per_atom": 1, "magnetic_order": "none"}, "notes_on_the_results": {"notes": ["Part of Tl 6p lies far down, among the s bands, which pull its lower mark down to −11.9 eV, and can pull its centre too, which comes out at −3.54 eV, so neither is given as a value."]}, "run_times": {"this_property": ["Our DFT code, r²SCAN+rVV10 single point with density of states (14 atoms, 36 k-points, 392-point k-mesh for the density of states): 2.6 min on 16 vCPUs (AMD EPYC)."]}}